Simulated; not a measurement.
{"formula": "Tl4PbI6", "space_group": "Pbam", "property": "effective masses", "method": {"name": "r²SCAN+rVV10 without spin–orbit coupling or phonons, as the bare bands' conductivity masses, averaged over each edge's carriers at 300 K", "program": "The DFT code and BoltzTraP2 26.3.1", "known_error": "Without spin–orbit coupling, masses in compounds of Tl, Pb, Bi, Po or At can be far off, and in our tests on two lead chalcogenides were about four times the measured ones or more."}, "notes": ["A carrier's mass is the harmonic mean over directions.", "The distance to the next band is the least at one k-point, among the states within 0.1 eV of the edge.", "Spin–orbit coupling on its heavy atoms can change the masses markedly.", "Coordinates of k are in the reciprocal axes of the conventional cell.", "The remaining notes are on the crystal's structure and ground state.", "Without spin–orbit coupling, the gap in r²SCAN+rVV10 of a halide of Tl or Pb is typically about 10% too narrow.", "With spin–orbit coupling a gap in r²SCAN+rVV10 is usually too narrow, so it needn't be nearer the real one than the gap without."], "caution": "Some of these results are doubtful; see the notes after them.", "structure": {"cell": {"a": 9.849, "b": 18.967, "c": 4.578}, "sites": [["Tl", "4g", 0.1032, 0.4199, 0], ["Tl", "4g", 0.2021, 0.7046, 0], ["Pb", "2b", 0, 0, 0.5], ["I", "4g", 0.061, 0.8836, 0], ["I", "4h", 0.0959, 0.2855, 0.5], ["I", "4h", 0.1939, 0.5547, 0.5]], "relaxed_in": "r²SCAN+rVV10", "starting_structure": "a measured one from the Crystallography Open Database"}, "values": {"electron_mass_mₑ": 0.37, "electron_masses_by_direction_mₑ": {"along c": 0.3, "along a": 0.35, "along b": 0.54}, "electron_density_of_states_mass_mₑ": 0.41, "effective_density_of_conduction_states_at_300_K_per_cm3": 6.5e+18, "conduction_bottom_at": "Γ", "distance_to_the_next_conduction_band_eV": 0.0, "hole_mass_mₑ": 0.86, "hole_masses_by_direction_mₑ": {"along c": 0.55, "along b": 1.0, "along a": 1.5}, "hole_density_of_states_mass_mₑ": 1.5, "effective_density_of_valence_states_at_300_K_per_cm3": 4.5e+19, "valence_top_at": "zone-boundary point k = (0, 0, 0.5)", "distance_to_the_next_valence_band_eV": 0.0}, "ground_state": {"method": "r²SCAN+rVV10", "program": "dft", "energy_above_hull_meV_per_atom": 0, "magnetic_order": "none"}, "notes_on_the_results": {"notes": ["With spin–orbit coupling the conduction bottom is at the zone-boundary point k = (0, 0, 0.5), so the electrons' masses may differ from these.", "With spin–orbit coupling the valence top is at Γ, so the holes' masses may differ from these.", "The remaining notes are on the crystal's structure and ground state.", "The ground state's band edges weren't searched for again with spin–orbit coupling, so its gap with that may be too wide."]}, "run_times": {"this_property": ["r²SCAN+rVV10 single point with band energies, 6 runs (22 atoms, 12 k-points): from 15 s (bands at 22 k-points) to 2.5 min (bands at 320 k-points) on 16 vCPUs (AMD EPYC), summing to 8.4 min.", "BoltzTraP2, band interpolation and Boltzmann transport (22 atoms, 10 bands, 540 irreducible k-points): 9 s on 4 vCPUs (AMD EPYC).", "Together these used 2.2 vCPU-hours."]}}